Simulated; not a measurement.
{"formula": "LaMnAlGe2", "space_group": "I-4m2", "property": "relaxed structure and formation energy", "method": {"name": "r²SCAN", "program": "dft", "known_error": "On magnetic metals in our tests, it missed measured formation enthalpies by 0.08 eV per atom and volumes by 2% on average. Its competing phases and elements may have used any of our builds. Put on one zero, their energies agreed within 0.13 meV per atom in nine of ten, but about one magnetic run in fifty ended in another state."}, "notes": ["A learned potential took the relaxation's first steps, and DFT finished it. No distortion of lower symmetry was looked for, except any that an order of spins or orbitals brings, so the crystal may be unstable against one.", "The hull is built from a list of measured and predicted phases of these elements, in the same method. Most of those were relaxed by a learned potential and then loosely by DFT, which in a few left the potential's cell as it was.", "In our tests the cohesive energies of 22 transition metals missed by 0.4 eV per atom on average, and a compound carries its elements' errors in proportion.", "The states at the Fermi level are averaged over about 0.1 eV.", "The formation energy is relative to double hcp La, antiferromagnetic δ-Mn (lower in r²SCAN than its usual form), fcc Al and diamond Ge.", "Our list of phases has no other structure of this formula, so none was compared.", "r²SCAN can give a metal moments that are too large, or that the real one lacks, and can choose the wrong order."], "structure": {"cell": {"a": 4.149, "c": 11.517}, "sites": [["La", "2a", 0, 0, 0], ["Mn", "2c", 0, 0.5, 0.25], ["Al", "2d", 0, 0.5, 0.75], ["Ge", "4e", 0, 0, 0.3835]], "relaxed_in": "r²SCAN", "before_relaxation": {"source": "a calculated one from the Alexandria database", "space_group": "I-4m2", "cell": {"a": 4.111, "c": 11.645}, "sites": [["La", "2a", 0, 0, 0], ["Mn", "2c", 0, 0.5, 0.25], ["Al", "2d", 0, 0.5, 0.75], ["Ge", "4e", 0, 0, 0.3825]]}}, "values": {"formation_energy_eV_per_atom": -0.614, "energy_above_hull_meV_per_atom": 0, "cohesive_energy_eV_per_atom": 4.32, "band_gap_eV": 0.0, "states_at_fermi_level_per_eV_per_atom": 0.17, "unenhanced_sommerfeld_coefficient_mJ_per_K2_per_mol_of_atoms": 0.41, "density_g_per_cm3": 6.13, "volume_Å3_per_atom": 19.83, "magnetic_order": "antiferromagnetic", "kind_of_order_is_decided_in_this_method": true, "net_moment_μB_per_formula_unit": 0.0, "dimensions_of_bonding": 3, "is_polar": false, "nearest_neighbours_Å": {"Al–Ge": 2.58, "Mn–Ge": 2.58, "La–Ge": 3.23}, "neighbours": {"La": "8 Ge at 3.23 Å, 4 Mn at 3.55 Å and 4 Al at 3.55 Å", "Mn": "4 Ge at 2.58 Å, 4 Al at 2.93 Å and 4 La at 3.55 Å", "Al": "4 Ge at 2.58 Å, 4 Mn at 2.93 Å and 4 La at 3.55 Å", "Ge": "2 Mn at 2.58 Å, 2 Al at 2.58 Å, 1 Ge at 2.68 Å and 4 La at 3.23 Å"}, "lowest_mixture_of_other_formulas": [{"formula": "LaAl2Ge2", "space_group": "P-3m1", "share_of_atoms": 0.5, "formation_energy_eV_per_atom": -0.549, "structure_is_from": "the Materials Project"}, {"formula": "LaMn2Ge2", "space_group": "I4/mmm", "share_of_atoms": 0.5, "formation_energy_eV_per_atom": -0.653, "structure_is_from": "the Materials Project"}], "energy_above_that_mixture_meV_per_atom": -13}, "notes_on_the_results": {"notes": ["It has no gap, as the valence and conduction bands overlap, by at least 0.42 eV."]}, "run_times": {"relaxation_and_ground_state": ["The learned potential PET-OMat, first guess at the structure, which DFT may not use (5 atoms): 8 s on 4 vCPUs (AMD EPYC).", "r²SCAN single point, 6 runs (spin-polarised): from 6 s (5 atoms, 512 k-points, light settings) to 37 s (10 atoms, 432 k-points) on 4 vCPUs (AMD EPYC), summing to 94 s.", "r²SCAN single point, 2 runs (10 atoms, spin-polarised, light settings): 9 s (256 k-points) and 10 s (288 k-points) on 16 vCPUs (AMD EPYC).", "r²SCAN relaxation (5 atoms, 400 k-points, spin-polarised, 5 steps): 23 s on 4 vCPUs (AMD EPYC).", "r²SCAN relaxation, 2 runs (spin-polarised): 12 s (5 atoms, 864 k-points, 4 steps) and 12 s (10 atoms, 196 k-points, 6 steps) on 16 vCPUs (AMD EPYC).", "r²SCAN single point with band energies, 3 runs (10 atoms, 432 k-points, spin-polarised): from 14 s (bands at 10 k-points) to 47 s (bands at 358 k-points) on 16 vCPUs (AMD EPYC), summing to 89 s.", "Together these used 44 vCPU-minutes."]}}